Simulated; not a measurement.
{"material": "amorphous B₀.₆Si₀.₄O₁.₀₃N₀.₄₄ on 4H-SiC", "family": "amorphous insulators on GaN and silicon carbide", "design": {"channel": "4H-SiC", "host": "B", "guest": "Si", "share": 0.4, "nitrogen": 0.3}, "what": "one periodic stack of amorphous B₀.₆Si₀.₄O₁.₀₃N₀.₄₄ and 4H-SiC(0001), with two interfaces", "formula": "B30C120H24N26O58Si140", "method": "Quenched from the melt with the learned potential PET-MAD, and partly relaxed in r²SCAN with the channel's inner planes held. The barriers use this stack's line-up, HSE06 edges for the channel, and dielectric-dependent PBE0 edges for the vibrating glass. The channel is two mirrored halves, whose backs are capped with hydrogen and face each other across a gap.", "check_against_measurements": {"summary": "Barriers for holes were compared with 18 photoemission values from three groups, mostly of simple oxides on GaN. A change of insulator within one group's values was 0.63 eV off, against 1.03 eV for predicting no change, but among the metal oxides alone it was hardly better than predicting no change. Barriers for electrons failed the same check (1.6 eV off, no better than no change), and oxynitrides, the interface's own dipole and the other properties are unchecked.", "properties": {"barrier for holes": {"bar": "missed, with an error in a change of 0.63 eV, where 0.5 was allowed and predicting no change gives 1.03", "least_change_taken_as_resolved": "0.65 eV"}}, "failed": {"barrier for electrons": "an error in a change of 1.63 eV, against a bar of 0.50 and 1.60 for predicting no change"}}, "known_limit": "Against 12 measured cases on GaN and SiC, ten of this method's conduction edges were within about 0.8 eV, as often high as low. MgO's was about 3 eV too low, and that of an oxide of Al and Ti 1.5 eV too high. So a change in the barrier for electrons between insulators was no better than predicting none.", "caveats": ["By our own rule, a cell is partly crystallised if its cations' strongest Bragg peak is over half a perfect crystal's. Glassy ones have 0.15 to 0.4 of it, and some lie between.", "The hybrid's gaps of these glasses can miss those of real films by about 2 eV either way. Silica's is 9.9 eV against a measured 8.9 (Afanas'ev and Stesmans, 2000), and MgO's barriers on GaN are 2.3 eV for holes and 0.1 for electrons, against a measured 1.2 and 2.8 (Supardan and colleagues, 2019)."], "quench_ps": 13.8, "partly_crystallised": false, "strongest_bragg_peak_of_the_cations": 0.214, "barriers_ev": {"electrons": 3.567, "holes": 1.162}, "r2scan_gap_at_one_k_point_ev": 0.542, "largest_force_left_ev_angstrom": 0.023, "structure_from_learned_potential": {"lattice_angstrom": [[9.228, 5.328, 0.0], [-9.228, 5.328, 0.0], [0.0, 0.0, 47.603]], "sites_fractional": [["Si", 0.0007, 0.511, 0.5731], ["Si", 0.169, 0.8346, 0.5744], ["Si", 0.9911, 0.9944, 0.5774], ["Si", 0.173, 0.3428, 0.5771], ["Si", 0.3284, 0.6728, 0.574], ["Si", 0.3295, 0.1663, 0.5771], ["Si", 0.4915, 0.4983, 0.5753], ["Si", 0.6627, 0.8427, 0.5773], ["Si", 0.4991, 0.0037, 0.5762], ["Si", 0.6565, 0.3449, 0.5741], ["Si", 0.8326, 0.6688, 0.5682], ["Si", 0.8327, 0.1896, 0.5783], ["C", 0.165, 0.6709, 0.5601], ["C", 0.3333, 0.0028, 0.5627], ["C", 0.1605, 0.1663, 0.5648], ["C", 0.3331, 0.5072, 0.5619], ["C", 0.4988, 0.8375, 0.5622], ["C", 0.4902, 0.3339, 0.5613], ["C", 0.6648, 0.6716, 0.5646], ["C", 0.8309, 0.0104, 0.5654], ["C", 0.663, 0.1756, 0.5634], ["C", 0.8299, 0.5017, 0.5598], ["C", 0.001, 0.8358, 0.5619], ["C", 0.0041, 0.3421, 0.5636], ["Si", 0.1667, 0.6671, 0.5215], ["Si", 0.334, 0.0008, 0.5229], ["Si", 0.1652, 0.1666, 0.5239], ["Si", 0.333, 0.5007, 0.5226], ["Si", 0.5001, 0.8343, 0.5227], ["Si", 0.4975, 0.3323, 0.5223], ["Si", 0.6657, 0.6676, 0.5226], ["Si", 0.8331, 0.0033, 0.524], ["Si", 0.6658, 0.1678, 0.5232], ["Si", 0.8329, 0.4998, 0.5209], ["Si", 0.001, 0.8343, 0.5218], ["Si", 0.0011, 0.3341, 0.5232], ["C", 0.1667, 0.5, 0.5097], ["C", 0.3333, 0.8333, 0.5097], ["C", 0.1667, 1.0, 0.5097], ["C", 0.3333, 0.3333, 0.5097], ["C", 0.5, 0.6667, 0.5097], ["C", 0.5, 0.1667, 0.5097], ["C", 0.6667, 0.5, 0.5097], ["C", 0.8333, 0.8333, 0.5097], ["C", 0.6667, 1.0, 0.5097], ["C", 0.8333, 0.3333, 0.5097], ["C", 0.0, 0.6667, 0.5097], ["C", 0.0, 0.1667, 0.5097], ["Si", 0.1667, 0.5, 0.4699], ["Si", 0.3333, 0.8333, 0.4699], ["Si", 0.1667, 1.0, 0.4699], ["Si", 0.3333, 0.3333, 0.4699], ["Si", 0.5, 0.6667, 0.4699], ["Si", 0.5, 0.1667, 0.4699], ["Si", 0.6667, 0.5, 0.4699], ["Si", 0.8333, 0.8333, 0.4699], ["Si", 0.6667, 1.0, 0.4699], ["Si", 0.8333, 0.3333, 0.4699], ["Si", 0.0, 0.6667, 0.4699], ["Si", 0.0, 0.1667, 0.4699], ["C", 0.1667, 0.6667, 0.4566], ["C", 0.3333, 0.0, 0.4566], ["C", 0.1667, 0.1667, 0.4566], ["C", 0.3333, 0.5, 0.4566], ["C", 0.5, 0.8333, 0.4566], ["C", 0.5, 0.3333, 0.4566], ["C", 0.6667, 0.6667, 0.4566], ["C", 0.8333, 0.0, 0.4566], ["C", 0.6667, 0.1667, 0.4566], ["C", 0.8333, 0.5, 0.4566], ["C", 0.0, 0.8333, 0.4566], ["C", 0.0, 0.3333, 0.4566], ["Si", 0.1667, 0.6667, 0.417], ["Si", 0.3333, 0.0, 0.417], ["Si", 0.1667, 0.1667, 0.417], ["Si", 0.3333, 0.5, 0.417], ["Si", 0.5, 0.8333, 0.417], ["Si", 0.5, 0.3333, 0.417], ["Si", 0.6667, 0.6667, 0.417], ["Si", 0.8333, 0.0, 0.417], ["Si", 0.6667, 0.1667, 0.417], ["Si", 0.8333, 0.5, 0.417], ["Si", 0.0, 0.8333, 0.417], ["Si", 0.0, 0.3333, 0.417], ["C", 1.0, 0.5, 0.4039], ["C", 0.1667, 0.8333, 0.4039], ["C", 0.0, 0.0, 0.4039], ["C", 0.1667, 0.3333, 0.4039], ["C", 0.3333, 0.6667, 0.4039], ["C", 0.3333, 0.1667, 0.4039], ["C", 0.5, 0.5, 0.4039], ["C", 0.6667, 0.8333, 0.4039], ["C", 0.5, 1.0, 0.4039], ["C", 0.6667, 0.3333, 0.4039], ["C", 0.8333, 0.6667, 0.4039], ["C", 0.8333, 0.1667, 0.4039], ["Si", 1.0, 0.5, 0.3641], ["Si", 0.1667, 0.8333, 0.3641], ["Si", 0.0, 0.0, 0.3641], ["Si", 0.1667, 0.3333, 0.3641], ["Si", 0.3333, 0.6667, 0.3641], ["Si", 0.3333, 0.1667, 0.3641], ["Si", 0.5, 0.5, 0.3641], ["Si", 0.6667, 0.8333, 0.3641], ["Si", 0.5, 1.0, 0.3641], ["Si", 0.6667, 0.3333, 0.3641], ["Si", 0.8333, 0.6667, 0.3641], ["Si", 0.8333, 0.1667, 0.3641], ["C", 0.1667, 0.6667, 0.3509], ["C", 0.3333, 0.0, 0.3509], ["C", 0.1667, 0.1667, 0.3509], ["C", 0.3333, 0.5, 0.3509], ["C", 0.5, 0.8333, 0.3509], ["C", 0.5, 0.3333, 0.3509], ["C", 0.6667, 0.6667, 0.3509], ["C", 0.8333, 0.0, 0.3509], ["C", 0.6667, 0.1667, 0.3509], ["C", 0.8333, 0.5, 0.3509], ["C", 0.0, 0.8333, 0.3509], ["C", 0.0, 0.3333, 0.3509], ["H", 0.1667, 0.6667, 0.3284], ["H", 0.3333, 0.0, 0.3284], ["H", 0.1667, 0.1667, 0.3284], ["H", 0.3333, 0.5, 0.3284], ["H", 0.5, 0.8333, 0.3284], ["H", 0.5, 0.3333, 0.3284], ["H", 0.6667, 0.6667, 0.3284], ["H", 0.8333, 0.0, 0.3284], ["H", 0.6667, 0.1667, 0.3284], ["H", 0.8333, 0.5, 0.3284], ["H", 0.0, 0.8333, 0.3284], ["H", 0.0, 0.3333, 0.3284], ["Si", 0.9981, 0.5014, 0.0014], ["Si", 0.1654, 0.842, 0.0009], ["Si", 0.9938, 0.9911, 0.9994], ["Si", 0.1583, 0.3247, 0.0], ["Si", 0.3303, 0.6676, 0.9958], ["Si", 0.3323, 0.1764, 0.9998], ["Si", 0.5071, 0.4993, 0.9989], ["Si", 0.6729, 0.8365, 0.999], ["Si", 0.5049, 0.0026, 0.9998], ["Si", 0.6674, 0.3288, 0.0006], ["Si", 0.8368, 0.6607, 0.0003], ["Si", 0.8381, 0.1706, 0.0025], ["C", 0.168, 0.6712, 0.0118], ["C", 0.3375, 0.0065, 0.0118], ["C", 0.1607, 0.1602, 0.0134], ["C", 0.3333, 0.4981, 0.0097], ["C", 0.5, 0.8308, 0.0108], ["C", 0.5033, 0.3342, 0.0134], ["C", 0.6701, 0.6674, 0.0116], ["C", 0.835, 0.0008, 0.0136], ["C", 0.6685, 0.1655, 0.0146], ["C", 0.8306, 0.4954, 0.0144], ["C", 0.9962, 0.8298, 0.0144], ["C", 0.0031, 0.3378, 0.0143], ["Si", 0.1676, 0.6678, 0.0523], ["Si", 0.3344, 0.0017, 0.0524], ["Si", 0.1652, 0.165, 0.0529], ["Si", 0.3334, 0.5001, 0.0516], ["Si", 0.4996, 0.8324, 0.0519], ["Si", 0.5006, 0.3334, 0.053], ["Si", 0.6672, 0.6668, 0.0524], ["Si", 0.8338, 0.9999, 0.0531], ["Si", 0.6667, 0.1664, 0.0535], ["Si", 0.8325, 0.499, 0.0535], ["Si", 0.9991, 0.8327, 0.0534], ["Si", 0.0009, 0.3343, 0.0535], ["C", 0.1667, 0.5, 0.066], ["C", 0.3333, 0.8333, 0.066], ["C", 0.1667, 1.0, 0.066], ["C", 0.3333, 0.3333, 0.066], ["C", 0.5, 0.6667, 0.066], ["C", 0.5, 0.1667, 0.066], ["C", 0.6667, 0.5, 0.066], ["C", 0.8333, 0.8333, 0.066], ["C", 0.6667, 1.0, 0.066], ["C", 0.8333, 0.3333, 0.066], ["C", 0.0, 0.6667, 0.066], ["C", 0.0, 0.1667, 0.066], ["Si", 0.1667, 0.5, 0.1058], ["Si", 0.3333, 0.8333, 0.1058], ["Si", 0.1667, 1.0, 0.1058], ["Si", 0.3333, 0.3333, 0.1058], ["Si", 0.5, 0.6667, 0.1058], ["Si", 0.5, 0.1667, 0.1058], ["Si", 0.6667, 0.5, 0.1058], ["Si", 0.8333, 0.8333, 0.1058], ["Si", 0.6667, 1.0, 0.1058], ["Si", 0.8333, 0.3333, 0.1058], ["Si", 0.0, 0.6667, 0.1058], ["Si", 0.0, 0.1667, 0.1058], ["C", 0.1667, 0.6667, 0.119], ["C", 0.3333, 0.0, 0.119], ["C", 0.1667, 0.1667, 0.119], ["C", 0.3333, 0.5, 0.119], ["C", 0.5, 0.8333, 0.119], ["C", 0.5, 0.3333, 0.119], ["C", 0.6667, 0.6667, 0.119], ["C", 0.8333, 0.0, 0.119], ["C", 0.6667, 0.1667, 0.119], ["C", 0.8333, 0.5, 0.119], ["C", 0.0, 0.8333, 0.119], ["C", 0.0, 0.3333, 0.119], ["Si", 0.1667, 0.6667, 0.1587], ["Si", 0.3333, 0.0, 0.1587], ["Si", 0.1667, 0.1667, 0.1587], ["Si", 0.3333, 0.5, 0.1587], ["Si", 0.5, 0.8333, 0.1587], ["Si", 0.5, 0.3333, 0.1587], ["Si", 0.6667, 0.6667, 0.1587], ["Si", 0.8333, 0.0, 0.1587], ["Si", 0.6667, 0.1667, 0.1587], ["Si", 0.8333, 0.5, 0.1587], ["Si", 0.0, 0.8333, 0.1587], ["Si", 0.0, 0.3333, 0.1587], ["C", 1.0, 0.5, 0.1718], ["C", 0.1667, 0.8333, 0.1718], ["C", 0.0, 0.0, 0.1718], ["C", 0.1667, 0.3333, 0.1718], ["C", 0.3333, 0.6667, 0.1718], ["C", 0.3333, 0.1667, 0.1718], ["C", 0.5, 0.5, 0.1718], ["C", 0.6667, 0.8333, 0.1718], ["C", 0.5, 1.0, 0.1718], ["C", 0.6667, 0.3333, 0.1718], ["C", 0.8333, 0.6667, 0.1718], ["C", 0.8333, 0.1667, 0.1718], ["Si", 1.0, 0.5, 0.2116], ["Si", 0.1667, 0.8333, 0.2116], ["Si", 0.0, 0.0, 0.2116], ["Si", 0.1667, 0.3333, 0.2116], ["Si", 0.3333, 0.6667, 0.2116], ["Si", 0.3333, 0.1667, 0.2116], ["Si", 0.5, 0.5, 0.2116], ["Si", 0.6667, 0.8333, 0.2116], ["Si", 0.5, 1.0, 0.2116], ["Si", 0.6667, 0.3333, 0.2116], ["Si", 0.8333, 0.6667, 0.2116], ["Si", 0.8333, 0.1667, 0.2116], ["C", 0.1667, 0.6667, 0.2248], ["C", 0.3333, 0.0, 0.2248], ["C", 0.1667, 0.1667, 0.2248], ["C", 0.3333, 0.5, 0.2248], ["C", 0.5, 0.8333, 0.2248], ["C", 0.5, 0.3333, 0.2248], ["C", 0.6667, 0.6667, 0.2248], ["C", 0.8333, 0.0, 0.2248], ["C", 0.6667, 0.1667, 0.2248], ["C", 0.8333, 0.5, 0.2248], ["C", 0.0, 0.8333, 0.2248], ["C", 0.0, 0.3333, 0.2248], ["H", 0.1667, 0.6667, 0.2473], ["H", 0.3333, 0.0, 0.2473], ["H", 0.1667, 0.1667, 0.2473], ["H", 0.3333, 0.5, 0.2473], ["H", 0.5, 0.8333, 0.2473], ["H", 0.5, 0.3333, 0.2473], ["H", 0.6667, 0.6667, 0.2473], ["H", 0.8333, 0.0, 0.2473], ["H", 0.6667, 0.1667, 0.2473], ["H", 0.8333, 0.5, 0.2473], ["H", 0.0, 0.8333, 0.2473], ["H", 0.0, 0.3333, 0.2473], ["O", 0.8166, 0.9725, 0.9232], ["B", 0.4394, 0.5182, 0.6748], ["O", 0.6953, 0.1485, 0.9201], ["O", 0.8424, 0.8982, 0.6648], ["O", 0.0872, 0.726, 0.8077], ["N", 0.9715, 0.9578, 0.9623], ["Si", 0.2067, 0.1331, 0.7733], ["B", 0.2334, 0.273, 0.9504], ["Si", 0.8309, 0.641, 0.7596], ["N", 0.1371, 0.0502, 0.6536], ["B", 0.3199, 0.1286, 0.7218], ["B", 0.7514, 0.423, 0.8479], ["Si", 0.949, 0.6417, 0.7056], ["O", 0.96, 0.9251, 0.6096], ["O", 0.3213, 0.724, 0.6945], ["B", 0.8567, 0.2743, 0.8631], ["B", 0.4287, 0.3649, 0.9512], ["Si", 0.3794, 0.1104, 0.8254], ["O", 0.2827, 0.3168, 0.7719], ["Si", 0.5812, 0.9273, 0.6324], ["B", 0.1128, 0.7312, 0.7378], ["B", 0.2357, 0.7456, 0.622], ["B", 0.93, 0.4289, 0.672], ["O", 0.8182, 0.0545, 0.7009], ["N", 0.344, 0.4624, 0.6553], ["Si", 0.8583, 0.1894, 0.6436], ["B", 0.9304, 0.5823, 0.9529], ["O", 0.3063, 0.684, 0.608], ["N", 0.8976, 0.5412, 0.8433], ["O", 0.2279, 0.7599, 0.924], ["O", 0.704, 0.8545, 0.9649], ["O", 0.9785, 0.2522, 0.9226], ["N", 0.328, 0.2296, 0.9654], ["N", 0.3416, 0.9282, 0.8282], ["Si", 0.8262, 0.1186, 0.9102], ["O", 0.3175, 0.1245, 0.7949], ["O", 0.7653, 0.142, 0.8099], ["B", 0.352, 0.3832, 0.795], ["O", 0.1774, 0.8182, 0.6084], ["B", 0.0631, 0.9033, 0.9505], ["O", 0.6696, 0.308, 0.9655], ["O", 0.7494, 0.8941, 0.7952], ["O", 0.4258, 0.4613, 0.8759], ["O", 0.4625, 0.1814, 0.728], ["B", 0.018, 0.524, 0.8534], ["B", 0.0884, 0.9481, 0.7219], ["O", 0.9887, 0.1526, 0.8355], ["Si", 0.6826, 0.1691, 0.9536], ["B", 0.0967, 0.7481, 0.9233], ["O", 0.6957, 0.2115, 0.7188], ["Si", 0.9014, 0.8983, 0.7932], ["O", 0.9121, 0.8173, 0.7654], ["B", 0.5977, 0.4676, 0.6241], ["O", 0.1456, 0.0606, 0.8361], ["O", 0.984, 0.5061, 0.967], ["Si", 0.3635, 0.4872, 0.9048], ["O", 0.8362, 0.4411, 0.6539], ["O", 0.9626, 0.1328, 0.633], ["O", 0.1512, 0.8744, 0.9678], ["O", 0.8065, 0.6184, 0.6896], ["N", 0.9535, 0.6101, 0.7416], ["Si", 0.697, 0.0074, 0.7877], ["B", 0.1469, 0.0688, 0.6839], ["O", 0.5036, 0.9883, 0.6106], ["O", 0.244, 0.7435, 0.744], ["O", 0.0697, 0.8659, 0.9232], ["N", 0.4129, 0.4357, 0.8187], ["N", 0.5586, 0.5752, 0.6924], ["B", 0.9242, 0.0855, 0.8609], ["O", 0.98, 0.534, 0.6066], ["N", 0.3356, 0.3533, 0.9274], ["O", 0.0003, 0.5354, 0.6911], ["B", 0.3416, 0.4389, 0.6262], ["Si", 0.017, 0.9079, 0.8505], ["O", 0.4907, 0.7133, 0.7336], ["Si", 0.6209, 0.6834, 0.7229], ["O", 0.3218, 0.6759, 0.9616], ["B", 0.8613, 0.9439, 0.6958], ["O", 0.6444, 0.4575, 0.8483], ["B", 0.0695, 0.1108, 0.8207], ["N", 0.1215, 0.2902, 0.964], ["B", 0.2949, 0.6803, 0.9322], ["B", 0.682, 0.1876, 0.8243], ["O", 0.9697, 0.6133, 0.9253], ["B", 0.4685, 0.9787, 0.8106], ["Si", 0.4691, 0.3964, 0.8486], ["O", 0.2122, 0.3749, 0.6107], ["O", 0.7673, 0.8249, 0.714], ["Si", 0.7135, 0.0663, 0.7233], ["N", 0.9052, 0.8084, 0.8233], ["O", 0.6523, 0.8549, 0.6117], ["O", 0.5377, 0.0264, 0.9656], ["O", 0.4773, 0.8121, 0.6552], ["N", 0.0912, 0.8162, 0.7152], ["N", 0.3278, 0.1555, 0.6122], ["N", 0.0244, 0.0045, 0.7022], ["B", 0.2431, 0.1058, 0.6334], ["O", 0.4003, 0.2204, 0.8507], ["O", 0.1612, 0.6282, 0.85], ["Si", 0.916, 0.655, 0.8162], ["O", 0.9882, 0.3972, 0.8664], ["O", 0.2884, 0.1344, 0.6941], ["O", 0.8051, 0.5676, 0.7906], ["O", 0.6498, 0.5251, 0.6499], ["N", 0.0457, 0.075, 0.7909], ["O", 0.9355, 0.9689, 0.8705], ["Si", 0.3952, 0.7923, 0.7248], ["B", 0.6762, 0.5727, 0.6768], ["N", 0.5189, 0.9729, 0.7222], ["N", 0.3402, 0.6192, 0.9112], ["Si", 0.8276, 0.4093, 0.621], ["O", 0.8553, 0.6409, 0.9661], ["N", 0.2017, 0.058, 0.7417], ["N", 0.6754, 0.407, 0.6087], ["N", 0.8282, 0.2531, 0.6125], ["O", 0.6976, 0.0597, 0.6514], ["N", 0.8411, 0.1369, 0.8746], ["N", 0.8454, 0.1896, 0.9665], ["O", 0.2292, 0.7398, 0.6505], ["O", 0.5208, 0.9122, 0.7937], ["O", 0.1057, 0.8312, 0.8607], ["Si", 0.1855, 0.7794, 0.8366], ["B", 0.9837, 0.2517, 0.9513], ["O", 0.5305, 0.4888, 0.9641], ["Si", 0.9627, 0.9865, 0.6415], ["N", 0.4795, 0.4788, 0.6111], ["B", 0.5473, 0.1231, 0.7227], ["B", 0.3424, 0.7567, 0.6669], ["O", 0.6747, 0.5997, 0.745], ["O", 0.7524, 0.0598, 0.7561], ["B", 0.8306, 0.9287, 0.9497], ["N", 0.5427, 0.1369, 0.8131], ["N", 0.7395, 0.2797, 0.849], ["O", 0.9453, 0.3109, 0.6679]]}, "structure_after_r2scan": {"lattice_angstrom": [[9.228, 5.328, 0.0], [-9.228, 5.328, 0.0], [0.0, 0.0, 47.603]], "sites_fractional": [["Si", 0.0005, 0.5069, 0.5735], ["Si", 0.1695, 0.8311, 0.5751], ["Si", 0.9909, 0.9894, 0.5778], ["Si", 0.1736, 0.3392, 0.5777], ["Si", 0.3282, 0.6687, 0.5744], ["Si", 0.3289, 0.1622, 0.5778], ["Si", 0.4925, 0.4948, 0.5761], ["Si", 0.6623, 0.8382, 0.5775], ["Si", 0.4997, 0.9998, 0.5767], ["Si", 0.6572, 0.3407, 0.5744], ["Si", 0.8333, 0.6666, 0.5687], ["Si", 0.8333, 0.1839, 0.5786], ["C", 0.1646, 0.6675, 0.5604], ["C", 0.3336, 0.9997, 0.5631], ["C", 0.1604, 0.1629, 0.565], ["C", 0.3337, 0.5042, 0.5623], ["C", 0.4984, 0.834, 0.5623], ["C", 0.4908, 0.3307, 0.5616], ["C", 0.665, 0.6687, 0.5645], ["C", 0.8311, 0.0063, 0.5655], ["C", 0.6634, 0.1718, 0.5635], ["C", 0.8305, 0.4996, 0.56], ["C", 0.0019, 0.8328, 0.5618], ["C", 0.0044, 0.3387, 0.5637], ["Si", 0.1666, 0.6666, 0.5218], ["Si", 0.3341, 0.0001, 0.5233], ["Si", 0.165, 0.1659, 0.5241], ["Si", 0.3332, 0.5002, 0.5229], ["Si", 0.4999, 0.8337, 0.5229], ["Si", 0.4974, 0.3315, 0.5227], ["Si", 0.6656, 0.6669, 0.5227], ["Si", 0.8332, 0.0026, 0.5242], ["Si", 0.6655, 0.1671, 0.5235], ["Si", 0.8331, 0.4996, 0.5211], ["Si", 0.0015, 0.8337, 0.522], ["Si", 0.0015, 0.3337, 0.5235], ["C", 0.1667, 0.5, 0.5097], ["C", 0.3333, 0.8333, 0.5097], ["C", 0.1667, 1.0, 0.5097], ["C", 0.3333, 0.3333, 0.5097], ["C", 0.5, 0.6667, 0.5097], ["C", 0.5, 0.1667, 0.5097], ["C", 0.6667, 0.5, 0.5097], ["C", 0.8333, 0.8333, 0.5097], ["C", 0.6667, 1.0, 0.5097], ["C", 0.8333, 0.3333, 0.5097], ["C", 0.0, 0.6667, 0.5097], ["C", 0.0, 0.1667, 0.5097], ["Si", 0.1667, 0.5, 0.4699], ["Si", 0.3333, 0.8333, 0.4699], ["Si", 0.1667, 1.0, 0.4699], ["Si", 0.3333, 0.3333, 0.4699], ["Si", 0.5, 0.6667, 0.4699], ["Si", 0.5, 0.1667, 0.4699], ["Si", 0.6667, 0.5, 0.4699], ["Si", 0.8333, 0.8333, 0.4699], ["Si", 0.6667, 1.0, 0.4699], ["Si", 0.8333, 0.3333, 0.4699], ["Si", 0.0, 0.6667, 0.4699], ["Si", 0.0, 0.1667, 0.4699], ["C", 0.1667, 0.6667, 0.4566], ["C", 0.3333, 0.0, 0.4566], ["C", 0.1667, 0.1667, 0.4566], ["C", 0.3333, 0.5, 0.4566], ["C", 0.5, 0.8333, 0.4566], ["C", 0.5, 0.3333, 0.4566], ["C", 0.6667, 0.6667, 0.4566], ["C", 0.8333, 0.0, 0.4566], ["C", 0.6667, 0.1667, 0.4566], ["C", 0.8333, 0.5, 0.4566], ["C", 0.0, 0.8333, 0.4566], ["C", 0.0, 0.3333, 0.4566], ["Si", 0.1667, 0.6667, 0.417], ["Si", 0.3333, 0.0, 0.417], ["Si", 0.1667, 0.1667, 0.417], ["Si", 0.3333, 0.5, 0.417], ["Si", 0.5, 0.8333, 0.417], ["Si", 0.5, 0.3333, 0.417], ["Si", 0.6667, 0.6667, 0.417], ["Si", 0.8333, 0.0, 0.417], ["Si", 0.6667, 0.1667, 0.417], ["Si", 0.8333, 0.5, 0.417], ["Si", 0.0, 0.8333, 0.417], ["Si", 0.0, 0.3333, 0.417], ["C", 1.0, 0.5, 0.4039], ["C", 0.1667, 0.8333, 0.4039], ["C", 0.0, 0.0, 0.4039], ["C", 0.1667, 0.3333, 0.4039], ["C", 0.3333, 0.6667, 0.4039], ["C", 0.3333, 0.1667, 0.4039], ["C", 0.5, 0.5, 0.4039], ["C", 0.6667, 0.8333, 0.4039], ["C", 0.5, 1.0, 0.4039], ["C", 0.6667, 0.3333, 0.4039], ["C", 0.8333, 0.6667, 0.4039], ["C", 0.8333, 0.1667, 0.4039], ["Si", 1.0, 0.5, 0.3641], ["Si", 0.1667, 0.8333, 0.3641], ["Si", 0.0, 0.0, 0.3641], ["Si", 0.1667, 0.3333, 0.3641], ["Si", 0.3333, 0.6667, 0.3641], ["Si", 0.3333, 0.1667, 0.3641], ["Si", 0.5, 0.5, 0.3641], ["Si", 0.6667, 0.8333, 0.3641], ["Si", 0.5, 1.0, 0.3641], ["Si", 0.6667, 0.3333, 0.3641], ["Si", 0.8333, 0.6667, 0.3641], ["Si", 0.8333, 0.1667, 0.3641], ["C", 0.1667, 0.6667, 0.3509], ["C", 0.3333, 0.0, 0.3509], ["C", 0.1667, 0.1667, 0.3509], ["C", 0.3333, 0.5, 0.3509], ["C", 0.5, 0.8333, 0.3509], ["C", 0.5, 0.3333, 0.3509], ["C", 0.6667, 0.6667, 0.3509], ["C", 0.8333, 0.0, 0.3509], ["C", 0.6667, 0.1667, 0.3509], ["C", 0.8333, 0.5, 0.3509], ["C", 0.0, 0.8333, 0.3509], ["C", 0.0, 0.3333, 0.3509], ["H", 0.1667, 0.6667, 0.3284], ["H", 0.3333, 0.0, 0.3284], ["H", 0.1667, 0.1667, 0.3284], ["H", 0.3333, 0.5, 0.3284], ["H", 0.5, 0.8333, 0.3284], ["H", 0.5, 0.3333, 0.3284], ["H", 0.6667, 0.6667, 0.3284], ["H", 0.8333, 0.0, 0.3284], ["H", 0.6667, 0.1667, 0.3284], ["H", 0.8333, 0.5, 0.3284], ["H", 0.0, 0.8333, 0.3284], ["H", 0.0, 0.3333, 0.3284], ["Si", 0.9986, 0.5001, 0.0014], ["Si", 0.1662, 0.8402, 0.001], ["Si", 0.9951, 0.9897, 0.9995], ["Si", 0.1594, 0.324, 0.0], ["Si", 0.3314, 0.6667, 0.996], ["Si", 0.3323, 0.174, 0.0], ["Si", 0.5061, 0.4978, 0.9991], ["Si", 0.6732, 0.8345, 0.9993], ["Si", 0.5058, 0.0012, 0.9998], ["Si", 0.6674, 0.3271, 0.0004], ["Si", 0.8369, 0.6592, 0.0003], ["Si", 0.8384, 0.1689, 0.0025], ["C", 0.1686, 0.6699, 0.0119], ["C", 0.3383, 0.0048, 0.012], ["C", 0.1613, 0.1592, 0.0137], ["C", 0.3335, 0.4975, 0.01], ["C", 0.5007, 0.8299, 0.0111], ["C", 0.5036, 0.3329, 0.0135], ["C", 0.6701, 0.6655, 0.0119], ["C", 0.8356, 0.9996, 0.0137], ["C", 0.6687, 0.1644, 0.0147], ["C", 0.8306, 0.4938, 0.0144], ["C", 0.9969, 0.8282, 0.0145], ["C", 0.0033, 0.3367, 0.0144], ["Si", 0.1674, 0.6674, 0.0522], ["Si", 0.3346, 0.0014, 0.0523], ["Si", 0.1651, 0.1645, 0.0529], ["Si", 0.3333, 0.4998, 0.0515], ["Si", 0.4998, 0.8322, 0.0518], ["Si", 0.5009, 0.3331, 0.0528], ["Si", 0.6673, 0.6663, 0.0523], ["Si", 0.834, 0.9998, 0.053], ["Si", 0.6668, 0.1664, 0.0534], ["Si", 0.8323, 0.4986, 0.0533], ["Si", 0.999, 0.8324, 0.0533], ["Si", 0.0009, 0.3342, 0.0534], ["C", 0.1667, 0.5, 0.066], ["C", 0.3333, 0.8333, 0.066], ["C", 0.1667, 1.0, 0.066], ["C", 0.3333, 0.3333, 0.066], ["C", 0.5, 0.6667, 0.066], ["C", 0.5, 0.1667, 0.066], ["C", 0.6667, 0.5, 0.066], ["C", 0.8333, 0.8333, 0.066], ["C", 0.6667, 1.0, 0.066], ["C", 0.8333, 0.3333, 0.066], ["C", 0.0, 0.6667, 0.066], ["C", 0.0, 0.1667, 0.066], ["Si", 0.1667, 0.5, 0.1058], ["Si", 0.3333, 0.8333, 0.1058], ["Si", 0.1667, 1.0, 0.1058], ["Si", 0.3333, 0.3333, 0.1058], ["Si", 0.5, 0.6667, 0.1058], ["Si", 0.5, 0.1667, 0.1058], ["Si", 0.6667, 0.5, 0.1058], ["Si", 0.8333, 0.8333, 0.1058], ["Si", 0.6667, 1.0, 0.1058], ["Si", 0.8333, 0.3333, 0.1058], ["Si", 0.0, 0.6667, 0.1058], ["Si", 0.0, 0.1667, 0.1058], ["C", 0.1667, 0.6667, 0.119], ["C", 0.3333, 0.0, 0.119], ["C", 0.1667, 0.1667, 0.119], ["C", 0.3333, 0.5, 0.119], ["C", 0.5, 0.8333, 0.119], ["C", 0.5, 0.3333, 0.119], ["C", 0.6667, 0.6667, 0.119], ["C", 0.8333, 0.0, 0.119], ["C", 0.6667, 0.1667, 0.119], ["C", 0.8333, 0.5, 0.119], ["C", 0.0, 0.8333, 0.119], ["C", 0.0, 0.3333, 0.119], ["Si", 0.1667, 0.6667, 0.1587], ["Si", 0.3333, 0.0, 0.1587], ["Si", 0.1667, 0.1667, 0.1587], ["Si", 0.3333, 0.5, 0.1587], ["Si", 0.5, 0.8333, 0.1587], ["Si", 0.5, 0.3333, 0.1587], ["Si", 0.6667, 0.6667, 0.1587], ["Si", 0.8333, 0.0, 0.1587], ["Si", 0.6667, 0.1667, 0.1587], ["Si", 0.8333, 0.5, 0.1587], ["Si", 0.0, 0.8333, 0.1587], ["Si", 0.0, 0.3333, 0.1587], ["C", 1.0, 0.5, 0.1718], ["C", 0.1667, 0.8333, 0.1718], ["C", 0.0, 0.0, 0.1718], ["C", 0.1667, 0.3333, 0.1718], ["C", 0.3333, 0.6667, 0.1718], ["C", 0.3333, 0.1667, 0.1718], ["C", 0.5, 0.5, 0.1718], ["C", 0.6667, 0.8333, 0.1718], ["C", 0.5, 1.0, 0.1718], ["C", 0.6667, 0.3333, 0.1718], ["C", 0.8333, 0.6667, 0.1718], ["C", 0.8333, 0.1667, 0.1718], ["Si", 1.0, 0.5, 0.2116], ["Si", 0.1667, 0.8333, 0.2116], ["Si", 0.0, 0.0, 0.2116], ["Si", 0.1667, 0.3333, 0.2116], ["Si", 0.3333, 0.6667, 0.2116], ["Si", 0.3333, 0.1667, 0.2116], ["Si", 0.5, 0.5, 0.2116], ["Si", 0.6667, 0.8333, 0.2116], ["Si", 0.5, 1.0, 0.2116], ["Si", 0.6667, 0.3333, 0.2116], ["Si", 0.8333, 0.6667, 0.2116], ["Si", 0.8333, 0.1667, 0.2116], ["C", 0.1667, 0.6667, 0.2248], ["C", 0.3333, 0.0, 0.2248], ["C", 0.1667, 0.1667, 0.2248], ["C", 0.3333, 0.5, 0.2248], ["C", 0.5, 0.8333, 0.2248], ["C", 0.5, 0.3333, 0.2248], ["C", 0.6667, 0.6667, 0.2248], ["C", 0.8333, 0.0, 0.2248], ["C", 0.6667, 0.1667, 0.2248], ["C", 0.8333, 0.5, 0.2248], ["C", 0.0, 0.8333, 0.2248], ["C", 0.0, 0.3333, 0.2248], ["H", 0.1667, 0.6667, 0.2473], ["H", 0.3333, 0.0, 0.2473], ["H", 0.1667, 0.1667, 0.2473], ["H", 0.3333, 0.5, 0.2473], ["H", 0.5, 0.8333, 0.2473], ["H", 0.5, 0.3333, 0.2473], ["H", 0.6667, 0.6667, 0.2473], ["H", 0.8333, 0.0, 0.2473], ["H", 0.6667, 0.1667, 0.2473], ["H", 0.8333, 0.5, 0.2473], ["H", 0.0, 0.8333, 0.2473], ["H", 0.0, 0.3333, 0.2473], ["O", 0.814, 0.9624, 0.9234], ["B", 0.4368, 0.4888, 0.6764], ["O", 0.6987, 0.1441, 0.9199], ["O", 0.842, 0.8766, 0.6648], ["O", 0.0913, 0.7049, 0.8099], ["N", 0.9727, 0.9537, 0.9624], ["Si", 0.2083, 0.1079, 0.7741], ["B", 0.2324, 0.2684, 0.9504], ["Si", 0.8311, 0.6146, 0.7617], ["N", 0.1349, 0.031, 0.654], ["B", 0.3179, 0.0929, 0.7227], ["B", 0.7563, 0.4049, 0.8485], ["Si", 0.9454, 0.614, 0.7078], ["O", 0.9578, 0.9121, 0.6094], ["O", 0.3208, 0.6987, 0.6944], ["B", 0.8627, 0.2576, 0.8629], ["B", 0.4256, 0.3607, 0.9516], ["Si", 0.3824, 0.0912, 0.8266], ["O", 0.2875, 0.2922, 0.772], ["Si", 0.5794, 0.9169, 0.6327], ["B", 0.1112, 0.7003, 0.7393], ["B", 0.2328, 0.7355, 0.6226], ["B", 0.9295, 0.4078, 0.6732], ["O", 0.821, 0.0284, 0.7021], ["N", 0.3431, 0.4374, 0.6564], ["Si", 0.858, 0.1736, 0.6438], ["B", 0.9304, 0.58, 0.9529], ["O", 0.3047, 0.6762, 0.6083], ["N", 0.9029, 0.5261, 0.846], ["O", 0.2283, 0.7509, 0.9241], ["O", 0.7052, 0.8494, 0.9655], ["O", 0.9792, 0.2418, 0.9228], ["N", 0.3266, 0.2246, 0.9656], ["N", 0.3456, 0.9099, 0.8303], ["Si", 0.8273, 0.1088, 0.9101], ["O", 0.32, 0.1022, 0.796], ["O", 0.7662, 0.1165, 0.8105], ["B", 0.3579, 0.3601, 0.795], ["O", 0.1767, 0.811, 0.6091], ["B", 0.0661, 0.9016, 0.9504], ["O", 0.6693, 0.3041, 0.9654], ["O", 0.7503, 0.8676, 0.7968], ["O", 0.432, 0.4492, 0.876], ["O", 0.4598, 0.1473, 0.7293], ["B", 0.0229, 0.5084, 0.8557], ["B", 0.0861, 0.9174, 0.7233], ["O", 0.9941, 0.1342, 0.8365], ["Si", 0.6842, 0.1661, 0.9532], ["B", 0.0991, 0.7442, 0.923], ["O", 0.6945, 0.1805, 0.7199], ["Si", 0.9041, 0.8757, 0.7945], ["O", 0.9141, 0.7911, 0.7671], ["B", 0.6008, 0.4606, 0.6247], ["O", 0.1501, 0.0419, 0.8373], ["O", 0.9842, 0.5045, 0.9671], ["Si", 0.3682, 0.4819, 0.9041], ["O", 0.8376, 0.4228, 0.6548], ["O", 0.9606, 0.1153, 0.6331], ["O", 0.1549, 0.8749, 0.9681], ["O", 0.8048, 0.5912, 0.6912], ["N", 0.9505, 0.5799, 0.7437], ["Si", 0.6965, 0.9795, 0.789], ["B", 0.1446, 0.0356, 0.6846], ["O", 0.5056, 0.9832, 0.611], ["O", 0.2425, 0.7112, 0.7447], ["O", 0.0751, 0.8637, 0.9234], ["N", 0.4172, 0.415, 0.8187], ["N", 0.5552, 0.5407, 0.6942], ["B", 0.9273, 0.0669, 0.8617], ["O", 0.9786, 0.5237, 0.6072], ["N", 0.3336, 0.3477, 0.9275], ["O", 0.9978, 0.509, 0.693], ["B", 0.3432, 0.4271, 0.6271], ["Si", 0.0215, 0.8912, 0.8521], ["O", 0.4856, 0.6798, 0.7343], ["Si", 0.6189, 0.6533, 0.7242], ["O", 0.3246, 0.675, 0.9619], ["B", 0.861, 0.9167, 0.6966], ["O", 0.6484, 0.4387, 0.8493], ["B", 0.0746, 0.0923, 0.8216], ["N", 0.1218, 0.2877, 0.9644], ["B", 0.3, 0.6761, 0.9323], ["B", 0.6859, 0.1676, 0.8244], ["O", 0.9703, 0.6112, 0.9254], ["B", 0.4706, 0.9579, 0.812], ["Si", 0.4739, 0.3791, 0.8488], ["O", 0.2139, 0.3684, 0.6112], ["O", 0.7618, 0.7952, 0.7142], ["Si", 0.7127, 0.0358, 0.7244], ["N", 0.9106, 0.7901, 0.825], ["O", 0.65, 0.8453, 0.6117], ["O", 0.5401, 0.0242, 0.9658], ["O", 0.4738, 0.8007, 0.6551], ["N", 0.0891, 0.7864, 0.7171], ["N", 0.3253, 0.1491, 0.6127], ["N", 0.0225, 0.9705, 0.7027], ["B", 0.2422, 0.0947, 0.6342], ["O", 0.4039, 0.2033, 0.8518], ["O", 0.1664, 0.6128, 0.853], ["Si", 0.9202, 0.6364, 0.8184], ["O", 0.9917, 0.3803, 0.8684], ["O", 0.286, 0.0924, 0.6946], ["O", 0.8082, 0.5457, 0.7931], ["O", 0.6567, 0.5166, 0.6503], ["N", 0.0485, 0.0519, 0.792], ["O", 0.9397, 0.9521, 0.872], ["Si", 0.3928, 0.7613, 0.7253], ["B", 0.6763, 0.5494, 0.6781], ["N", 0.5186, 0.9414, 0.7231], ["N", 0.3514, 0.6166, 0.9122], ["Si", 0.828, 0.3973, 0.6219], ["O", 0.8562, 0.6394, 0.9662], ["N", 0.2, 0.0287, 0.7427], ["N", 0.6774, 0.3982, 0.6092], ["N", 0.8291, 0.2411, 0.613], ["O", 0.6974, 0.0459, 0.652], ["N", 0.8438, 0.12, 0.8748], ["N", 0.8457, 0.1872, 0.9666], ["O", 0.2251, 0.7245, 0.6511], ["O", 0.521, 0.8879, 0.7956], ["O", 0.11, 0.8151, 0.8628], ["Si", 0.1896, 0.7621, 0.8388], ["B", 0.9838, 0.2466, 0.9514], ["O", 0.5258, 0.4861, 0.9645], ["Si", 0.9614, 0.9693, 0.6418], ["N", 0.4827, 0.4734, 0.6118], ["B", 0.546, 0.0911, 0.7236], ["B", 0.3395, 0.7393, 0.6672], ["O", 0.6749, 0.5747, 0.747], ["O", 0.7501, 0.027, 0.7571], ["B", 0.8309, 0.9223, 0.9499], ["N", 0.545, 0.116, 0.8144], ["N", 0.7479, 0.2638, 0.8483], ["O", 0.9444, 0.29, 0.6687]]}, "definitions": "The barrier for holes is the channel's valence edge less the insulator's, and that for electrons is the insulator's conduction edge less the channel's. By our own rule, the glass's valence edge passes over one filled level for every 20 anions, which in oxides usually puts it 0.2 to 0.7 eV under the highest, and with nitrogen can put it further. Its conduction edge passes over up to as many empty levels that are spread over fewer than ten atoms.", "run_times": ["r²SCAN and HSE06 on the channel's crystal (8 atoms): 8 s on 16 vCPUs (Intel Xeon).", "melt, quench and vibrations of the glass with PET-MAD, 6 runs (129 atoms): 2,618 to 5,615 s each on 4 vCPUs (AMD EPYC).", "r²SCAN relaxation of the glass in the DFT code, 6 runs (129 atoms): 189 to 441 s each on 16 vCPUs (AMD EPYC, Intel Xeon).", "levels of the glass in the DFT code, once with HSE06 and twice with dielectric-dependent PBE0, 6 runs (129 atoms): 208 to 407 s each on 16 vCPUs (AMD EPYC).", "melt and quench of the insulator on the channel with PET-MAD, 10 runs (302 atoms): 709 to 1,896 s each on 16 vCPUs (AMD EPYC, Intel Xeon).", "r²SCAN relaxation of the stack in the DFT code, 10 runs (398 atoms): 198 to 577 s each on 16 vCPUs (AMD EPYC, Intel Xeon)."]}